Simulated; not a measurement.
{"formula": "Cs3YF6", "space_group": "P2_1/c", "property": "refractive index and optical absorption", "method": {"name": "r²SCAN by independent particles, moved to HSE06's gap, without excitons, local fields, phonons or spin–orbit coupling", "program": "dft", "known_error": "In our tests on 54 crystals with direct gaps over 1.2 eV, it missed the refractive index measured below the gap by 3% on average, while Abbe numbers were about a quarter too high, and absorption near the edge was often only half the measured."}, "notes": ["The onsets rest on HSE06's gap, which is too narrow in such halides, and leave out excitons, which lower a real edge and so take back part of that error. In our tests on five, that gap lay from 1.5 eV under the measured edge of absorption to 0.3 above it.", "The remaining notes are on the crystal's structure and ground state.", "The gap of a halide in r²SCAN is typically 25 to 35% too narrow, by our tests."], "caution": "The crystal's structure or ground state is in some doubt; see the notes after the results.", "structure": {"cell": {"a": 6.886, "b": 7.093, "c": 11.937, "beta": 125.22}, "sites": [["Cs", "2a", 0, 0, 0], ["Cs", "4e", 0.2348, 0.0411, 0.748], ["Y", "2d", 0.5, 0, 0.5], ["F", "4e", 0.2064, 0.1752, 0.4594], ["F", "4e", 0.2683, 0.7537, 0.4366], ["F", "4e", 0.3857, 0.0479, 0.29]], "relaxed_in": "r²SCAN", "starting_structure": "a calculated one from the Open Quantum Materials Database"}, "values": {"refractive_index_at_long_wavelengths": 1.47, "electronic_permittivity": 2.17, "refractive_index_at_589_nm": 1.48, "birefringence_at_long_wavelengths": 0.002, "birefringence_at_589_nm": 0.003, "abbe_number": 83, "onset_of_direct_absorption_at_1_per_μm_eV": 8.5, "onset_above_band_gap_eV": 0.2, "onset_of_direct_absorption_at_10_per_μm_eV": 9.53, "direct_absorption_at_589_nm_per_μm": 0, "efficiency_of_an_ideal_solar_cell_0.5_μm_thick_by_direct_absorption_percent": 0.0}, "ground_state": {"method": "r²SCAN", "program": "dft", "energy_above_hull_meV_per_atom": 7, "magnetic_order": "none"}, "notes_on_the_results": {"notes": ["Every transition is moved up by 1.20 eV, which makes the least direct gap 8.35 eV, as in HSE06. The band gap in HSE06 is 8.31 eV, and without phonons nothing is absorbed between the two.", "The transition across r²SCAN's least direct gap, at Γ, is weak: its Kane energy 2|p|²/m is 0.14 eV, as a mean over polarisations. That is summed over the 3 transitions within about 0.03 eV of the lowest. The first transition at that point whose mean Kane energy is 1 eV or more lies 0.07 eV higher.", "The polarisations' onsets lie close together: their spread, from where one reaches 1 per μm to where all do, is 0.07 eV.", "Up to 15 eV, the mean ε₂, smoothed by 0.1 eV, has peaks of 3.0 at 10.9 eV and 4.4 at 14.5 eV.", "The remaining notes are on the crystal's structure and ground state.", "The crystal lies 7 meV per atom above another structure of this formula, one built by analogy with a form of Cs₃ErCl₆, in space group C2/c."]}, "run_times": {"this_property": ["HSE06 single point with band energies (20 atoms, 12 k-points, bands at 7 k-points): 46 s on 16 vCPUs (Intel Xeon).", "r²SCAN single point with independent-particle optics (20 atoms, 36 k-points, 18-point k-mesh for the optics, 192 bands, k·p interpolation between the k-points): 1.9 min on 4 vCPUs (Intel Xeon).", "r²SCAN single point with independent-particle optics (20 atoms, 36 k-points, 1 k-point for the optics, 72 empty bands): 48 s on 4 vCPUs (Intel Xeon).", "Together these used 23 vCPU-minutes."]}}